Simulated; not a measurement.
{"formula": "VS4", "space_group": "C2/c", "property": "surface energy and band edges", "of": {"face": "(0 1 0)", "termination": "S, with 2 S at 0.86 Å beneath it as cut"}, "method": {"name": "r²SCAN+rVV10 on a slab, with HSE06 for the band edges that are marked so", "program": "dft", "known_error": "Magnets with a gap are untested, and on ten faces of other crystals ionisation energies were on average 0.8 eV too low in r²SCAN and 0.4 eV off in HSE06, and up to 1.7 and 1.1 too low."}, "notes": ["The slab was started in the crystal's magnetic order, and no other was tried at the face.", "Layers, chains or molecules can stay where the learned potential left them, with forces under the limit, so the outer atoms' moves are unsure.", "The moments are sizes, for each element's outermost atoms, however deep those lie. Each is within a sphere whose radius is about 0.4 of its atom's shortest bond, so a change in that bond at the face changes the value by that alone.", "The cut breaks no bond between nearest neighbours.", "The slab's atoms weren't shaken in DFT, so any distortion that orders the orbitals at the face may have been missed. In our tests with a U on six faces whose ions have a choice of orbitals, shaking lowered two surface energies, by 12 and 23%.", "The slab is bare and stoichiometric. A learned potential (PET-OMat) chose its cut and starting positions, from which r²SCAN+rVV10 relaxed it, with its middle held. A reconstruction may have been missed.", "The remaining notes are on the crystal's structure and ground state.", "Without a U, the gap in r²SCAN+rVV10 of a compound with moments on an open d shell can be several times too narrow.", "r²SCAN+rVV10 can choose the wrong magnetic order, or give one to a crystal that really has none."], "values": {"surface_energy_J_per_m2": 0.16, "ionisation_energy_eV": 5.05, "electron_affinity_eV": 3.68, "ionisation_energy_hse06_eV": 5.78, "electron_affinity_hse06_eV": 3.31, "gap_at_face_eV": 1.37, "tensile_surface_stress_averaged_over_directions_N_per_m": 0.0, "outer_atoms_move_out_from_slab_middle_A": {"S": 0.01}, "moment_within_spheres_of_topmost_atoms_μB": {"V": 0.96}, "their_moment_within_spheres_in_the_crystal_μB": {"V": 0.96}}, "structure": {"cell": {"a": 12.808, "b": 10.344, "c": 6.792, "beta": 110.87}, "sites": [["V", "8f", 0.1259, 0.2486, 0.3759], ["S", "8f", 0.0168, 0.3464, 0.0278], ["S", "8f", 0.0317, 0.1509, 0.0422], ["S", "8f", 0.2225, 0.2021, 0.7443], ["S", "8f", 0.247, 0.0687, 0.5467]], "relaxed_in": "r²SCAN+rVV10", "starting_structure": "a measured one from the Crystallography Open Database", "slab": {"atoms": 80, "thickness_A": 20.7, "surface_cell": {"a": 6.79, "b": 12.17, "gamma": 100.5}}}, "ground_state": {"method": "r²SCAN+rVV10", "program": "dft", "energy_above_hull_meV_per_atom": 0, "magnetic_order": "antiferromagnetic"}, "run_times": {"this_property": ["The learned potential PET-OMat, first guess at the structure, which DFT may not use (40 atoms): 11 s on 4 vCPUs (Intel Xeon).", "The learned potential PET-OMat, screening and relaxations of candidate slabs, 4 runs: from 55 s (at most 96 atoms, 1 face) to 9.2 min (at most 200 atoms, 8 faces) on 16 vCPUs, summing to 16 min.", "r²SCAN+rVV10 relaxation in a fixed cell, 6 runs (spin-polarised, cell with vacuum): from 2.6 min (40 atoms, 6 k-points, 4 steps) to 19 min (120 atoms, 4 k-points, 4 steps) on 16 vCPUs (AMD EPYC), summing to 56 min.", "r²SCAN+rVV10 single point, 12 runs (spin-polarised): from 59 s (40 atoms, 18 k-points) to 12 min (120 atoms, 4 k-points, cell with vacuum) on 16 vCPUs, summing to 43 min.", "r²SCAN+rVV10 single point with band energies, 4 runs (spin-polarised): from 26 s (40 atoms, 12 k-points, bands at 1 k-point) to 37 min (120 atoms, 4 k-points, bands at 12 k-points, cell with vacuum) on 16 vCPUs, summing to 79 min.", "HSE06 single point with band energies (40 atoms, 12 k-points, bands at 3 k-points, spin-polarised): 13 min on 32 vCPUs (AMD EPYC).", "HSE06 single point, 2 runs (spin-polarised, cell with vacuum): 7.7 min (80 atoms, 1 k-point) and 18 min (40 atoms, 2 k-points) on 16 vCPUs (AMD EPYC).", "HSE06 single point (80 atoms, 2 k-points, spin-polarised, cell with vacuum): 58 min on 32 vCPUs (Intel Xeon).", "Together these used 96 vCPU-hours.", "These runs were for 3 cuts of its faces together."]}}